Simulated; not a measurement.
{"formula": "MnIn2SbO8", "space_group": "Cmmm", "property": "relaxed structure and formation energy", "method": {"name": "r²SCAN+U (U = 1.7 eV on Mn)", "program": "dft", "known_error": "On oxides and halides with a U in our tests, it missed measured formation enthalpies by 0.03 eV per atom and volumes by 1% on average. Its competing phases and elements may have used any of our builds. Put on one zero, their energies agreed within 0.13 meV per atom in nine of ten, but about one magnetic run in fifty ended in another state."}, "notes": ["A learned potential took the relaxation's first steps, and DFT finished it. No distortion of lower symmetry was looked for, except any that an order of spins or orbitals brings, so the crystal may be unstable against one.", "The values with spin–orbit coupling rest on a further run, with no atom moved and the spins started along c. All the others leave it out.", "The hull is built from a list of measured and predicted phases of these elements, in the same method. Most of those were relaxed by a learned potential and then loosely by DFT, which in a few left the potential's cell as it was.", "The energies of the metals with a U, and of O₂, F₂ and Cl₂, each have a shift that is fitted to measured formation enthalpies.", "A label such as O1 counts that element's sites, in the structure's order.", "Our list of phases has no other structure of this formula, so none was compared.", "r²SCAN+U can choose the wrong magnetic order, or give one to a crystal that really has none."], "caution": "Some of these results are doubtful; see the notes after them.", "values": {"formation_energy_eV_per_atom": -1.638, "energy_above_hull_meV_per_atom": 147, "band_gap_eV": 0.0, "states_at_fermi_level_per_eV_per_atom": 0.17, "unenhanced_sommerfeld_coefficient_mJ_per_K2_per_mol_of_atoms": 0.41, "density_g_per_cm3": 6.27, "volume_Å3_per_atom": 11.79, "magnetic_order": "ferromagnetic", "kind_of_order_is_decided_in_this_method": false, "net_moment_μB_per_formula_unit": 2.0, "formation_energy_with_spin_orbit_eV_per_atom": -1.634, "band_gap_with_spin_orbit_eV": 0.0, "states_at_fermi_level_with_spin_orbit_per_eV_per_atom": 0.17, "dimensions_of_bonding": 3, "is_polar": false, "nearest_neighbours_Å": {"Mn–O": 1.85, "Sb–O": 1.94, "In–O": 2.1}, "neighbours": {"Mn": "6 O (2 at 1.85 and 4 at 1.95 Å) [MnO₆ octahedron, angles 78 to 102°]", "In": "6 O (2 at 2.10, 2 at 2.14 and 2 at 2.18 Å) [InO₆ octahedron, angles 82 to 95°]", "Sb": "6 O (2 at 1.94 and 4 at 2.03 Å) [SbO₆ octahedron, angles 74 to 106°]", "O1": "1 Mn at 1.85 Å and 2 In at 2.14 Å", "O2": "1 Sb at 1.94 Å and 2 In at 2.10 Å", "O3": "1 Mn at 1.95 Å, 1 Sb at 2.03 Å and 1 In at 2.18 Å"}, "shortest_distances_of_other_pairs_Å": {"In–In": 3.1, "Mn–Sb": 3.13, "Mn–In": 3.66, "In–Sb": 3.68}, "lowest_mixture_of_other_formulas": [{"formula": "InSbO4", "space_group": "P2_1/c", "share_of_atoms": 0.5, "formation_energy_eV_per_atom": -1.822, "structure_is_from": "Alexandria"}, {"formula": "Mn2In2O7", "space_group": "Fd-3m", "share_of_atoms": 0.458, "formation_energy_eV_per_atom": -1.908, "structure_is_from": "the Materials Project"}, {"formula": "O2", "share_of_atoms": 0.042}], "energy_above_that_mixture_meV_per_atom": 147}, "structure": {"cell": {"a": 6.641, "b": 6.814, "c": 6.255}, "sites": [["Mn", "2a", 0, 0, 0], ["In", "4l", 0, 0.5, 0.2475], ["Sb", "2d", 0, 0, 0.5], ["O", "4g", 0.2786, 0, 0], ["O", "4h", 0.2922, 0, 0.5], ["O", "8n", 0, 0.1806, 0.2412]], "relaxed_in": "r²SCAN+U (U = 1.7 eV on Mn)", "before_relaxation": {"source": "a calculated one from the Alexandria database", "space_group": "Cmmm", "cell": {"a": 6.723, "b": 6.957, "c": 6.348}, "sites": [["Mn", "2a", 0, 0, 0], ["In", "4l", 0, 0.5, 0.2463], ["Sb", "2d", 0, 0, 0.5], ["O", "4g", 0.2826, 0, 0], ["O", "4h", 0.2938, 0, 0.5], ["O", "8n", 0, 0.1794, 0.2439]]}}, "notes_on_the_results": {"notes": ["The states at the Fermi level are averaged over about 0.1 eV. Its bands overlap so little that this average may be what gives it most of them, so they and the Sommerfeld coefficient are only rough.", "Through its 6 O, Mn shares edges with 2 Sb, and corners with 8 In. Through its 6 O, In shares edges with 2 In, and corners with 4 Mn and 4 Sb. Through its 6 O, Sb shares edges with 2 Mn, and corners with 8 In.", "The formation energy is relative to Mn's fitted energy, tetragonal In, rhombohedral Sb and O₂'s fitted energy.", "The magnetic order is undecided, since the lowest states are too close to rank with confidence.", "Occupations of the d shells' natural orbitals, out of 1 for each spin, with U = 1.7 eV on Mn: Mn, majority 0.99 × 2, 0.93, 0.53, 0.49 and minority 0.32 × 2, 0.14, 0.13, 0.07.", "The electrons with a U may settle in several states, and this is the lowest that a search found in this cell.", "It has no gap, as the valence and conduction bands overlap, by at least 0.07 eV.", "With spin–orbit coupling it has no gap, as the valence and conduction bands, of both spins together, overlap by at least 0.07 eV. Without it there is none, as they overlap by at least 0.07 eV. The two overlaps come from different k-points, so a change in them needn't all be the coupling's.", "The crystal comes out as a metal with its U, which suits insulators: a U favours moments, and an order of charges or orbitals that would open a gap can be missed."]}, "run_times": {"relaxation_and_ground_state": ["The learned potential PET-OMat, first guess at the structure, which DFT may not use (12 atoms): 9 s on 4 vCPUs (AMD EPYC).", "r²SCAN+U single point, 21 runs (12 atoms): from 8 s (32 k-points, spin-polarised, light settings) to 32 s (250 k-points, spin-polarised, light settings) on 4 vCPUs, summing to 5.8 min.", "r²SCAN+U single point, 12 runs (spin-polarised): from 8 s (24 atoms, 96 k-points, light settings) to 24 s (24 atoms, 324 k-points) on 16 vCPUs (AMD EPYC), summing to 2.8 min.", "r²SCAN+U search for the lowest filling of the orbitals, 2 runs (12 atoms, 3×3×3 k-mesh, spin-polarised, light settings): 10 to 14 s each on 4 vCPUs (Intel Xeon).", "r²SCAN+U relaxation (12 atoms, 256 k-points, spin-polarised, 6 steps): 21 s on 16 vCPUs (AMD EPYC).", "r²SCAN+U single point with band energies, 4 runs (12 atoms, 648 k-points, spin-polarised): from 13 s (bands at 9 k-points) to 47 s (bands at 815 k-points) on 16 vCPUs (AMD EPYC), summing to 95 s.", "r²SCAN+U single point with density of states (12 atoms, 180 k-points, 1,440-point k-mesh for the density of states, spin-polarised): 13 s on 16 vCPUs (AMD EPYC).", "r²SCAN+U+SOC single point with density of states (12 atoms, 180 k-points, 1,440-point k-mesh for the density of states): 55 s on 16 vCPUs (AMD EPYC).", "r²SCAN+U+SOC single point with band energies (12 atoms, 180 k-points, bands at 14 k-points): 20 s on 16 vCPUs (AMD EPYC).", "Together these used 2.1 vCPU-hours."]}}